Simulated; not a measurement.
{"formula": "LuNiPb", "space_group": "P-62m", "property": "Bader charges", "method": {"name": "r²SCAN, with Bader's analysis of the density", "program": "our DFT code", "known_error": "In our tests on over 100 crystals, our DFT code's and VASP's mean charges of an element differed by 0.01 e in the median, and by about 0.3 e at most, in perchlorates, where our DFT code's match a calculation with all the electrons."}, "notes": ["Sites are numbered by element in the order of the structure's list, and are given only where an element's atoms differ by 0.05 e or more.", "A Bader charge is not an oxidation state: in a salt it's usually smaller, and in an alloy it also counts how the atoms share the space.", "Our own script averages the atoms' charges, and gives any maximum of the density on a bond between two like atoms of a non-metal or metalloid to those atoms.", "Electrons between the atoms, as in an electride, count as an atom's unless the density has a maximum there.", "The values leave out spin–orbit coupling."], "caution": "The crystal's structure or ground state is in some doubt; see the notes after the results.", "values": {"mean_charges_e": {"Lu": 1.56, "Ni": -0.92, "Pb": -0.63}, "charges_of_unlike_sites_e": {"Ni1": -0.58, "Ni2": -1.1}, "mean_basin_volumes_Å3": {"Lu": 15.3, "Ni": 18.3, "Pb": 25.7}}, "structure": {"cell": {"a": 7.447, "c": 3.705}, "sites": [["Lu", "3f", 0.3984, 0, 0], ["Ni", "1a", 0, 0, 0], ["Ni", "2d", "1/3", "2/3", 0.5], ["Pb", "3g", 0.7312, 0, 0.5]], "relaxed_in": "r²SCAN", "starting_structure": "a calculated one from the Materials Project"}, "ground_state": {"method": "r²SCAN", "program": "our DFT code", "energy_above_hull_meV_per_atom": 5, "magnetic_order": "none"}, "notes_on_the_results": {"notes": ["The remaining notes are on the crystal's structure and ground state.", "The crystal lies 5 meV per atom above another structure of this formula, one from our own calculations in space group F-43m."]}, "run_times": {"this_property": ["Our DFT code, r²SCAN single point with Bader charges (9 atoms, 637 k-points): 67 s on 4 vCPUs (AMD EPYC)."]}}